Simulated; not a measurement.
{"formula": "Cr2MnC", "space_group": "Cmcm", "property": "relaxed structure and formation energy", "method": {"name": "r²SCAN", "program": "dft", "known_error": "On magnetic metals in our tests, it missed measured formation enthalpies by 0.08 eV per atom and volumes by 2% on average. Its competing phases and elements may have used any of our builds. Put on one zero, their energies agreed within 0.13 meV per atom in nine of ten, but about one magnetic run in fifty ended in another state."}, "notes": ["A learned potential took the relaxation's first steps, and DFT finished it. No distortion of lower symmetry was looked for, except any that an order of spins or orbitals brings, so the crystal may be unstable against one.", "The hull is built from a list of measured and predicted phases of these elements, in the same method. Most of those were relaxed by a learned potential and then loosely by DFT, which in a few left the potential's cell as it was.", "In our tests the cohesive energies of 22 transition metals missed by 0.4 eV per atom on average, and a compound carries its elements' errors in proportion.", "The states at the Fermi level are averaged over about 0.1 eV.", "Our list of phases has no other structure of this formula, so none was compared.", "r²SCAN puts the magnetic metals Cr, Fe and Co too low in energy beside many of their compounds, so one that has been made can seem unstable, most of all where that element is among its competing phases. In our tests, the formation energies of CoSb, Co₂P, Zr₂Co, HfCo₂, FeGe, FeSi and Cr₃Si lay about 0.1 to 0.2 eV per atom above measured ones, but those of Pt's alloys with Cr or Fe (CrPt₃, FePt, FePt₃ and Fe₃Pt) lay about as far below.", "r²SCAN can give a metal moments that are too large, or that the real one lacks, and can choose the wrong order."], "values": {"formation_energy_eV_per_atom": 0.062, "energy_above_hull_meV_per_atom": 92, "cohesive_energy_eV_per_atom": 4.39, "band_gap_eV": 0.0, "states_at_fermi_level_per_eV_per_atom": 0.75, "unenhanced_sommerfeld_coefficient_mJ_per_K2_per_mol_of_atoms": 1.77, "density_g_per_cm3": 6.96, "volume_Å3_per_atom": 10.2, "magnetic_order": "antiferromagnetic", "kind_of_order_is_decided_in_this_method": true, "net_moment_μB_per_formula_unit": 0.0, "dimensions_of_bonding": 3, "is_polar": false, "nearest_neighbours_Å": {"Cr–C": 2.07, "Mn–C": 2.13}, "neighbours": {"Cr": "3 C (2 at 2.07 and 1 at 2.24 Å), 6 Cr at 2.39 to 2.85 Å and 5 Mn (2 at 2.61, 2 at 2.67 and 1 at 2.74 Å)", "Mn": "3 C (2 at 2.13 and 1 at 2.75 Å, the nearest two 84° apart), 10 Cr (4 at 2.61, 4 at 2.67 and 2 at 2.74 Å) and 2 Mn at 2.85 Å", "C": "6 Cr (4 at 2.07 and 2 at 2.24 Å) and 3 Mn (2 at 2.13 and 1 at 2.75 Å)"}, "lowest_mixture_of_other_formulas": [{"formula": "Mn2C", "space_group": "Pnnm", "share_of_atoms": 0.375, "formation_energy_eV_per_atom": -0.077, "structure_is_by_analogy": true}, {"formula": "Cr3C2", "space_group": "Pnma", "share_of_atoms": 0.312, "formation_energy_eV_per_atom": -0.004, "structure_is_from": "the Materials Project"}, {"formula": "Cr", "share_of_atoms": 0.312}], "energy_above_that_mixture_meV_per_atom": 92}, "structure": {"cell": {"a": 2.85, "b": 8.666, "c": 6.606}, "sites": [["Cr", "8f", 0, 0.1503, 0.0631], ["Mn", "4c", 0, 0.4328, 0.25], ["C", "4c", 0, 0.7502, 0.25]], "relaxed_in": "r²SCAN", "before_relaxation": {"source": "a calculated one from the Alexandria database", "space_group": "Cmcm", "cell": {"a": 2.711, "b": 8.487, "c": 6.651}, "sites": [["Cr", "8f", 0, 0.1383, 0.0661], ["Mn", "4c", 0, 0.4218, 0.25], ["C", "4c", 0, 0.7495, 0.25]]}}, "notes_on_the_results": {"notes": ["Through its 3 C, Cr shares edges with 3 Cr and 1 Mn, and corners with 9 Cr (Cr–C–Cr 87 to 135°) and 7 Mn. Through its 3 C, Mn shares edges with 2 Cr, and corners with 14 Cr and 6 Mn (Mn–C–Mn 84 to 138°).", "The formation energy is relative to antiferromagnetic bcc Cr, antiferromagnetic δ-Mn (lower in r²SCAN than its usual form) and graphite."]}, "run_times": {"relaxation_and_ground_state": ["The learned potential PET-OMat, first guess at the structure, which DFT may not use (8 atoms): 10 s on 4 vCPUs (AMD EPYC).", "r²SCAN single point, 5 runs (8 atoms, spin-polarised): from 27 s (120 k-points) to 1.8 min (600 k-points, light settings) on 4 vCPUs (AMD EPYC), summing to 5.1 min.", "r²SCAN relaxation, 7 runs (spin-polarised): from 12 s (8 atoms, 432 k-points, 6 steps) to 47 s (8 atoms, 432 k-points, 11 steps) on 16 vCPUs, summing to 2.8 min.", "r²SCAN single point, 15 runs (8 atoms, light settings): from 8 s (576 k-points) to 42 s (576 k-points, spin-polarised) on 4 vCPUs (AMD EPYC), summing to 6.1 min.", "r²SCAN single point, 23 runs (spin-polarised): from 9 s (16 atoms, 288 k-points, light settings) to 30 s (16 atoms, 320 k-points, light settings) on 16 vCPUs, summing to 6.0 min.", "r²SCAN single point with band energies (16 atoms, 600 k-points, bands at 254 k-points, spin-polarised): 37 s on 16 vCPUs (AMD EPYC).", "Together these used 3.3 vCPU-hours."]}}